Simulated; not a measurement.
{"property": "core-level binding energies and their shifts (XPS)", "surface": "bare Cu(111)", "species": "OCH3 (methoxy radical), adsorbed whole. Its O is bonded to 3 Cu of the surface, in a hollow with no atom of the next layer beneath it.", "structure_from": "r²SCAN+rVV10 in our DFT code relaxed it, after a search with a learned potential. It's the lowest structure found in which the adsorbate stays whole, and its reactions, which may lead lower, weren't searched for. In that functional it lies at -2.71 eV from the clean slab and the free adsorbate.", "series": ["Core levels after adsorption of OCH3 on the metals, nitrides and oxides that meet in selective deposition, changing the surface"], "slab": "The slab was cut from the bulk crystal, with 4 atomic layers. The lowest 2 are held at the bulk's places. Here its cell has 64 Cu, C, O and 3 H in all, on 0.88 nm², which makes 1.14 of the added species per nm².", "definition": "A binding energy is the energy that takes one electron out of that atom's core shell, with the other electrons relaxed and the nuclei held, as in the main line of an X-ray photoelectron spectrum (XPS). It counts from the Fermi level. For a shift from a gas, the clean face's work function is added. A shift is this line less the other, so that a positive one is a higher binding energy. Its initial-state part is the change in the depth of the shell's Kohn–Sham level without a hole, and its final-state part is the rest, which is negative where the hole is better screened. Satellites, multiplets and vibrations are left out.", "method": "Plane-wave PAW DFT in VASP 6.6.1, in r²SCAN, RPBE and PBEsol, all on that one structure, with a cutoff of 450 eV, real-space projectors, Gaussian smearing of 0.15 eV, a shifted 4×4 mesh, and the Coulomb kernel cut off across the vacuum. The PAW files are Cu, C, O and H. Each energy is the difference of two self-consistent total energies, with and without the hole (ΔSCF). The hole is spherical and has no spin, and the rest of the core is frozen. The runs have no spin. The electron goes to the Fermi level. Our own classical correction, for a charge and its mirror image with the calculated dipole, takes out the repulsion of the hole's periodic images. Charges are Bader's, from critic2, and count the hole's own. They're only a rough guide to a shift, since a hole makes its atom's basin swell, and the border between two atoms of one element moves easily. So a species' gain of Bader electrons overstates what the hole draws from the slab, most of all where its atom is bonded to the surface. A bond here is a distance within about 0.4 Å of the sum of two covalent radii.", "scale": "The calculation gives only differences, so each functional is made to match one measured line of each element, which no shift depends on: O 1s at 539.9 eV in H2O gas (as given by Ozaki et al., 2016); C 1s at 290.84 eV in CH4 gas (as given by Wang and Chong, 2025); Cu 2p3/2 at 932.7 eV from the Fermi level in copper (as given by the X-Ray Data Booklet).", "known_errors": "Our lab check was on faces of metals, clean and with atoms or small molecules. r²SCAN missed 19 measured shifts of the substrate's own top atoms by 0.07 eV on average, or 20% of their mean size (RPBE by 0.06 eV and PBEsol by 0.06 eV), and by 0.1 at most, and had the right sign in 15 of the 15 of 0.2 eV or more. It missed 34 binding energies by 0.20 eV on average, or 0.05% (RPBE by 0.26 eV and PBEsol by 0.27 eV), and by 0.7 at most. In a change of those from one species or surface to another it missed by 0.29 eV, or 23% of the changes' mean size. That met our own marks. On the molecules by which we chose the PAW files, r²SCAN's shifts differed on average from those of all-electron PySCF, whose whole core relaxes, by 0.03 eV for O (2%; 8 molecules; 0.05 eV in the final-state part alone), 0.05 eV for C (1%; 10 molecules; 0.03 eV in the final-state part alone) and 0.09 eV for Cu (16%; 3 molecules; 0.10 eV in the final-state part alone). In tests on Al, Cu or Ru, a line moved by 0.02 eV on average and 0.07 at most with the holes twice as far apart, at the same coverage (6 holes, in PBEsol); by 0.01 eV on average and 0.02 at most with a finer k-mesh (6 holes, in PBEsol); by 0.04 eV on average and 0.14 at most with a cutoff of 600 eV and exact projectors (6 holes, in r²SCAN). At the top of a tall species the holes' distance moved one by 0.11 eV. No thicker slab of a metal was tested. No shift of a surface species from a free molecule was checked against measurements, and such a one also has the error of the face's vacuum level. The lines are for this coverage, and include the field of the species in the other cells. In three PBEsol tests outside metals, a quarter of the coverage moved a line by 0.14 to 0.37 eV, or 14 to 27% of the species' change to the vacuum level. A line also depends on its structure: bonds 0.02 Å shorter moved one molecule's Hf 4f by 0.22 eV.", "substrate": {"about": "Its own lines are of a hole in a supercell of 64 atoms of the bulk crystal, at the slab's calculated lattice. The scales' crystals have lattices of their own, so even a pure metal's line can differ a little from the one that sets its scale.", "binding_energy_eV": {"Cu 2p3/2": {"r²SCAN": 932.8, "RPBE": 932.81, "PBEsol": 932.81}}, "clean_face's_work_function_eV": {"r²SCAN": 4.85, "RPBE": 4.61, "PBEsol": 4.92}, "work_function_with_the_species_in_r²SCAN_eV": 4.37}, "lines": [{"line": "O 1s", "atom": "O1", "which_is": "O in OCH3, bonded to C, and to 3 Cu of the surface", "atoms_like_it_with_itself": 1, "bond_lengths_ang": {"C": [1.43], "surface Cu": [2.0, 2.0, 2.0]}, "height_over_the_clean_face's_outermost_heavy_atom_ang": 1.3, "binding_energy_eV": {"r²SCAN": 530.91, "RPBE": 530.98, "PBEsol": 531.14}, "shifts": [{"from": "free H2O's O bonded to 2 H", "eV": {"r²SCAN": -4.14, "RPBE": -4.31, "PBEsol": -3.84}, "initial-state_part_in_r²SCAN_eV": 1.14, "final-state_part_in_r²SCAN_eV": -5.28}], "in_r²SCAN": {"bader_charge_without_and_with_the_hole_e": [-1.14, -0.74], "species'_gain_of_bader_electrons_with_the_hole": 0.47, "correction_for_the_hole's_images_already_included_eV": -0.02}}, {"line": "C 1s", "atom": "C2", "which_is": "C in OCH3, bonded to 3 H and O", "atoms_like_it_with_itself": 1, "bond_lengths_ang": {"H": [1.09, 1.09, 1.09], "O": [1.43]}, "height_over_the_clean_face's_outermost_heavy_atom_ang": 2.7, "binding_energy_eV": {"r²SCAN": 285.82, "RPBE": 285.82, "PBEsol": 285.73}, "shifts": [{"from": "free CH4's C bonded to 4 H", "eV": {"r²SCAN": -0.17, "RPBE": -0.41, "PBEsol": -0.19}, "initial-state_part_in_r²SCAN_eV": 2.5, "final-state_part_in_r²SCAN_eV": -2.67}], "in_r²SCAN": {"bader_charge_without_and_with_the_hole_e": [0.46, -0.58], "species'_gain_of_bader_electrons_with_the_hole": 0.4, "correction_for_the_hole's_images_already_included_eV": -0.1}}, {"line": "Cu 2p3/2", "atom": "Cu3", "which_is": "surface Cu bonded to 9 Cu, and to O of the species", "atoms_like_it_with_itself": 3, "bond_lengths_ang": {"Cu": "2.46 to 2.67", "species O": [2.0]}, "height_over_the_clean_face's_outermost_heavy_atom_ang": 0.0, "binding_energy_eV": {"r²SCAN": 932.39, "RPBE": 932.4, "PBEsol": 932.41}, "shifts": [{"from": "the substrate's own line", "eV": {"r²SCAN": -0.42, "RPBE": -0.41, "PBEsol": -0.41}, "initial-state_part_in_r²SCAN_eV": -0.39, "final-state_part_in_r²SCAN_eV": -0.03}], "in_r²SCAN": {"bader_charge_without_and_with_the_hole_e": [0.19, 0.68], "correction_for_the_hole's_images_already_included_eV": 0.0}}], "agreement_of_the_functionals": {"shifts_whose_sign_they_agree_on": 3, "shifts_whose_sign_they_disagree_on": 0, "their_mean_span": "0.24 eV, or 15% of the shifts' mean size"}, "clean_face's_top_atoms'_binding_energies_in_r²SCAN_eV": ["Cu bonded to 9 Cu, 0.0 Å deep: 932.48", "Cu bonded to 12 Cu, 2.0 Å deep: 932.77"], "structure": {"about": "In Å, with z along the outward normal. The atoms with lines are numbered, and the rest of the species and the slab's nearest atoms follow.", "cell_ang": [[10.07, 0.0, 0.0], [-5.035, 8.721, 0.0], [0.0, 0.0, 20.0]], "atoms": ["O1 0.00 0.00 0.00", "C2 0.02 -0.01 1.43", "Cu3 1.32 0.78 -1.28", "H -0.86 -0.53 1.80", "H 0.03 1.01 1.80", "H 0.92 -0.53 1.77", "Cu -1.34 0.77 -1.28", "Cu -0.01 -1.53 -1.28", "Cu 2.50 1.45 -3.33", "Cu 3.79 0.73 -1.33", "Cu 2.52 2.93 -1.33", "Cu 0.00 1.44 -3.34", "Cu 1.25 -0.72 -3.34", "Cu -0.01 2.95 -1.35", "Cu 2.55 -1.47 -1.36", "Cu -2.56 -1.47 -1.35", "Cu 1.26 3.63 -3.36", "Cu 3.78 -0.72 -3.36"]}, "run_times": ["the ground state of a slab in VASP, in PBEsol and then RPBE and then r²SCAN (69 atoms): 2,111 s on 16 vCPUs (AMD EPYC).", "a core hole of a slab in VASP, in PBEsol and then RPBE and then r²SCAN, 3 runs (69 atoms): 1,095 to 1,896 s each on 16 vCPUs (AMD EPYC, Intel Xeon)."]}